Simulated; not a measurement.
{"subject": "a clean grain boundary", "material": "Al (fcc)", "boundary": "Σ85 (760)[001] symmetric tilt boundary", "method": "Plane-wave PAW DFT in our DFT code, at 0 K, without vibrations or spin–orbit coupling. The cell is a periodic bicrystal of 142 atoms, with two equivalent boundaries about 16 Å apart. r²SCAN relaxed its atoms (to 0.01 eV/Å, from a shaken start in place of the program's test for saddles) and its third vector, with the other two held at r²SCAN's bulk lattice. The boundary's energy is the bicrystal's excess over the perfect crystal, on the same k-points in the plane. The work of separation is the energy to part one boundary into two faces in the same repeat, so it has no plastic work and no larger reconstruction. The faces are as the cut leaves them, and may keep part of the boundary. r²SCAN relaxed the faces on a coarser mesh, and their energy is on the bicrystal's. The values in PBEsol and RPBE are single points on r²SCAN's structures, scaled evenly to each method's own bulk volume. The bicrystal's mesh has 64 k-points, a Gaussian smearing of 0.15 eV is extrapolated to none, and the smooth cutoff's middle is 450 eV in r²SCAN, 450 eV in PBEsol and 450 eV in RPBE. The search for lower electronic states was on for these energies.", "search": "Potentials only proposed the structures. 6,702 trials, many with annealing, varied the grains' slide and the boundary's number of atoms, in one coincidence cell alone. Most ran on the learned potential NEP89, and the learned potential PET-MAD ranked the best. The first two searches, which were independent, ended on the same energy. r²SCAN relaxed 3 candidates, and this is the lowest that ended soundly, or the simplest within 0.003 J/m² plus 0.7% of it. The cut is the weakest that the potential found among 93 flat and wavy ones, with the two weakest compared in r²SCAN.", "lab_check": "This sort missed its lab check, of clean boundaries in metals. The median of three of our higher-energy boundaries stood for a polycrystal. The energies were measured hot, and ours are at 0 K. Works of separation are unchecked.", "our_tests": "These are of samples from all our crystals. Of 62 boundaries searched again, about three times as long and from other seeds, 4 fell by 3 to 5% in energy and no other by over 1%. In 30, grains 1.7 times as thick changed the energy by 1.3% on average (at most 6.5%), and the excess volume by 0.03 Å (10% of its mean). Relaxing 13 again, with no symmetry and the program's own tolerances and test for saddles, left 12 within 0.5%, while one grain of the other transformed. On six, VASP's r²SCAN was within 3% of our DFT code's in the work of separation, and in the energy within 4%, or 0.003 J/m² for a twin of 0.02.", "doubts": ["Some of these results are doubtful; see the notes after them."], "geometry": {"relation": "The upper grain is the lower one turned by 180° about the boundary's normal.", "disorientation_deg": 8.8, "lower_grain's_directions": {"x": "[001]", "y": "[6-70]"}, "r²SCAN_lattice_constants_A": [3.995, 3.995, 3.995], "in_series": ["symmetric tilt about [001], at 81.2° (the tilt angle, which is 0° on (100))"]}, "boundary_energy_J_m2": {"r²SCAN": 0.378, "PBEsol": 0.316, "RPBE": 0.284}, "work_of_separation_J_m2": {"r²SCAN": 1.92, "PBEsol": 2.06, "RPBE": 1.58}, "agreement": "The methods agree on the sign of the boundary's energy, and span 25% of r²SCAN's value. The methods agree on the sign of the work of separation, and span 25% of r²SCAN's value.", "r²SCAN_plain_faces": {"about": "r²SCAN relaxed the perfect crystal's slab, 14 Å thick or more and in its smallest repeat, at the flat cut on this plane that the potential found weakest. Where the grains' planes differ, it's the mean of their two slabs. The work to those faces is the work of that cleaving less the boundary's energy.", "work_of_cleaving_the_perfect_crystal_J_m2": 2.26, "work_of_separation_to_those_faces_J_m2": 1.88}, "r²SCAN_form": {"about": "A bond joins atoms within 3.41 Å. An atom is disturbed if its nearest shells, of twelve or more atoms, lie, as a root mean square, over a tenth of the shortest bond from their places in either grain. A hole's radius is the distance from its middle to the nearest nucleus. Counts are for one boundary.", "excess_volume_A3_per_A2": 0.17, "repeat_in_coincidence_cells": 1, "repeat's_area_A2": 73.6, "the_boundary's_plane_is": "a mirror", "disturbed_atoms_per_nm2": 8.2, "net_bonds_missing_per_nm2": 4.1, "bonds_cut_in_separation_per_nm2": 50.3, "shortest_distances_A": {"bicrystal": {"Al–Al": 2.54}, "bulk": {"Al–Al": 2.82}}, "roomiest_hole's_radius_A": {"bicrystal": 2.25, "bulk": 2.0}}, "r²SCAN_sites": {"about": "The 12 most disturbed of the boundary's unlike sites, and then the bulk's.", "columns": ["element", "height_over_the_boundary_A", "in_each_repeat", "bonds", "shortest_bond_A", "mean_bond_A", "voronoi_volume_A3"], "rows": [["Al", 1.27, 2, 10, 2.54, 2.73, 15.7], ["Al", 0.0, 1, 13, 2.9, 3.04, 19.7], ["Al", 2.1, 2, 11, 2.67, 2.86, 17.4], ["Al", 0.0, 1, 11, 2.69, 2.77, 15.9], ["Al", 3.25, 2, 12, 2.73, 2.88, 16.6], ["Al", 1.48, 2, 12, 2.73, 2.91, 17.3], ["Al", 0.0, 1, 12, 2.84, 2.88, 16.9], ["Al", 3.89, 2, 12, 2.63, 2.82, 15.7], ["Al", 0.0, 1, 12, 2.83, 2.84, 16.3], ["Al", 0.0, 1, 12, 2.82, 2.83, 16.0], ["Al", 0.0, 1, 12, 2.8, 2.81, 15.7], ["Al", 4.95, 2, 12, 2.73, 2.83, 16.0], ["Al", "bulk", null, 12, 2.82, 2.82, 15.9]]}, "r²SCAN_other_forms": [{"repeat_in_coincidence_cells": 1, "boundary_energy_J_m2": 0.4, "excess_volume_A3_per_A2": 0.26}, {"repeat_in_coincidence_cells": 1, "boundary_energy_J_m2": 0.463, "excess_volume_A3_per_A2": 0.32}], "r²SCAN_structure": {"about": "The relaxed bicrystal, in Cartesian Å. One boundary lies at z = 15.55, and the other at about 0.", "cell": [[3.995, 0.0, 0.0], [1.997, 18.414, 0.0], [0.0, 0.0, 31.109]], "atoms": ["Al 1.00 8.51 0.00", "Al 1.00 5.52 0.00", "Al 1.00 2.61 0.00", "Al 3.00 18.18 0.00", "Al 3.00 12.54 0.00", "Al 3.00 15.35 0.00", "Al 4.99 11.12 1.27", "Al 4.99 13.94 1.38", "Al 4.99 16.74 1.41", "Al 3.00 1.16 1.41", "Al 3.00 4.02 1.43", "Al 3.00 6.88 1.48", "Al 3.00 9.55 2.10", "Al 3.00 12.42 2.69", "Al 3.00 15.26 2.80", "Al 3.00 18.09 2.82", "Al 1.00 2.51 2.84", "Al 1.00 5.34 2.91", "Al 1.00 8.09 3.25", "Al 4.99 10.88 3.89", "Al 4.99 13.75 4.13", "Al 4.99 16.58 4.22", "Al 3.00 0.99 4.24", "Al 3.00 3.82 4.30", "Al 3.00 6.59 4.51", "Al 3.00 9.37 4.95", "Al 3.00 12.22 5.40", "Al 3.00 15.06 5.58", "Al 3.00 17.88 5.64", "Al 1.00 2.29 5.68", "Al 1.00 5.10 5.82", "Al 1.00 7.89 6.13", "Al 4.99 10.70 6.61", "Al 4.99 13.54 6.91", "Al 4.99 16.36 7.03", "Al 3.00 0.76 7.08", "Al 3.00 3.58 7.16", "Al 3.00 6.39 7.37", "Al 3.00 9.21 7.78", "Al 3.00 12.02 8.19", "Al 3.00 14.83 8.39", "Al 3.00 17.65 8.48", "Al 1.00 2.06 8.52", "Al 1.00 4.88 8.65", "Al 1.00 7.71 8.94", "Al 4.99 10.53 9.42", "Al 4.99 13.32 9.73", "Al 4.99 16.12 9.87", "Al 3.00 0.53 9.91", "Al 3.00 3.36 9.97", "Al 3.00 6.20 10.15", "Al 3.00 9.05 10.60", "Al 3.00 11.82 11.05", "Al 3.00 14.60 11.25", "Al 3.00 17.42 11.31", "Al 1.00 1.83 11.34", "Al 1.00 4.66 11.42", "Al 1.00 7.53 11.67", "Al 4.99 10.33 12.30", "Al 4.99 13.07 12.65", "Al 4.99 15.90 12.72", "Al 3.00 0.33 12.73", "Al 3.00 3.15 12.76", "Al 3.00 5.99 12.87", "Al 3.00 8.87 13.46", "Al 3.00 11.53 14.08", "Al 3.00 14.40 14.13", "Al 3.00 17.26 14.14", "Al 1.00 1.67 14.15", "Al 1.00 4.48 14.17", "Al 1.00 7.30 14.28", "Al 4.99 9.90 15.55", "Al 4.99 12.90 15.55", "Al 4.99 15.80 15.55", "Al 3.00 0.24 15.55", "Al 3.00 5.87 15.55", "Al 3.00 3.06 15.55", "Al 1.00 7.30 16.82", "Al 1.00 4.48 16.94", "Al 1.00 1.67 16.96", "Al 3.00 17.26 16.97", "Al 3.00 14.40 16.98", "Al 3.00 11.53 17.03", "Al 3.00 8.87 17.65", "Al 3.00 5.99 18.24", "Al 3.00 3.15 18.35", "Al 3.00 0.33 18.38", "Al 4.99 15.90 18.39", "Al 4.99 13.07 18.46", "Al 4.99 10.33 18.81", "Al 1.00 7.53 19.44", "Al 1.00 4.66 19.69", "Al 1.00 1.83 19.77", "Al 3.00 17.42 19.80", "Al 3.00 14.60 19.86", "Al 3.00 11.82 20.06", "Al 3.00 9.05 20.51", "Al 3.00 6.20 20.96", "Al 3.00 3.36 21.14", "Al 3.00 0.53 21.20", "Al 4.99 16.12 21.24", "Al 4.99 13.32 21.38", "Al 4.99 10.53 21.69", "Al 1.00 7.71 22.17", "Al 1.00 4.88 22.46", "Al 1.00 2.06 22.59", "Al 3.00 17.65 22.63", "Al 3.00 14.83 22.72", "Al 3.00 12.02 22.92", "Al 3.00 9.21 23.33", "Al 3.00 6.39 23.74", "Al 3.00 3.58 23.95", "Al 3.00 0.76 24.03", "Al 4.99 16.36 24.08", "Al 4.99 13.54 24.20", "Al 4.99 10.70 24.50", "Al 1.00 7.89 24.98", "Al 1.00 5.10 25.29", "Al 1.00 2.29 25.42", "Al 3.00 17.88 25.46", "Al 3.00 15.06 25.53", "Al 3.00 12.22 25.71", "Al 3.00 9.37 26.16", "Al 3.00 6.59 26.60", "Al 3.00 3.82 26.81", "Al 3.00 0.99 26.86", "Al 4.99 16.58 26.89", "Al 4.99 13.75 26.98", "Al 4.99 10.88 27.22", "Al 1.00 8.09 27.86", "Al 1.00 5.34 28.20", "Al 1.00 2.51 28.27", "Al 3.00 18.09 28.29", "Al 3.00 15.26 28.31", "Al 3.00 12.42 28.42", "Al 3.00 9.55 29.01", "Al 3.00 6.88 29.63", "Al 3.00 4.02 29.68", "Al 3.00 1.16 29.70", "Al 4.99 16.74 29.70", "Al 4.99 13.94 29.72", "Al 4.99 11.12 29.84"]}, "notes_on_the_results": {"doubts": ["The grains are distorted even in their middles (an atom's neighbours lie up to 0.14 Å from their places), so the two boundaries interact. ", "Its other forms may differ from it only in their grains' thickness."]}, "run_times": ["search for the boundary's low forms, on the learned potential NEP89 (in LAMMPS) and the learned potential PET-MAD, 2 runs: 1,428 to 1,452 s each on 16 vCPUs (AMD EPYC, Intel Xeon).", "r²SCAN relaxation of the bulk, in our DFT code (1 atoms): 8 s on 16 vCPUs (AMD EPYC).", "r²SCAN relaxation of one form of the boundary, with single points of it and of the perfect crystal, in our DFT code, 3 runs (140 to 146 atoms): 134 to 260 s each on 32 vCPUs (AMD EPYC 9755, Intel Xeon).", "r²SCAN single points of the bicrystal and the perfect crystal, in our DFT code, 3 runs (71 to 142 atoms): 204 to 512 s each on 32 vCPUs (AMD EPYC, Intel Xeon).", "search for the weakest cut, on the learned potential PET-MAD (142 atoms): 107 s on 16 vCPUs (AMD EPYC).", "r²SCAN relaxation and single point of the cleaved cell, in our DFT code, 2 runs (142 atoms): 348 to 518 s each on 32 vCPUs (AMD EPYC, Intel Xeon).", "PBEsol relaxation of the bulk, in our DFT code (1 atoms): 8 s on 16 vCPUs (AMD EPYC).", "PBEsol single points of the bicrystal and the perfect crystal, in our DFT code (142 atoms): 231 s on 32 vCPUs (Intel Xeon).", "PBEsol single point of the cleaved cell, in our DFT code (142 atoms): 143 s on 32 vCPUs (AMD EPYC).", "RPBE relaxation of the bulk, in our DFT code (1 atoms): 9 s on 16 vCPUs (AMD EPYC).", "RPBE single points of the bicrystal and the perfect crystal, in our DFT code (142 atoms): 918 s on 32 vCPUs (Intel Xeon).", "RPBE single point of the cleaved cell, in our DFT code (142 atoms): 346 s on 32 vCPUs (Intel Xeon).", "search for the perfect crystal's weakest flat cut, on the learned potential PET-MAD (65 atoms): 28 s on 8 vCPUs (AMD EPYC).", "r²SCAN relaxation and single point of the cleaved cell, in our DFT code (65 atoms): 169 s on 16 vCPUs (Intel Xeon)."]}